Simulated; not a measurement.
{"formula": "FeV2Se5", "space_group": "Cmcm", "property": "relaxed structure and formation energy", "method": {"name": "r²SCAN+rVV10", "program": "dft", "known_error": "On layered crystals in our tests, it missed measured formation enthalpies by 0.08 eV per atom and volumes by 1.9% on average. Its competing phases and elements may have used any of our builds. Put on one zero, their energies agreed within 0.13 meV per atom in nine of ten, but about one magnetic run in fifty ended in another state."}, "notes": ["A learned potential took the relaxation's first steps, and DFT finished it. No distortion of lower symmetry was looked for, except any that an order of spins or orbitals brings, so the crystal may be unstable against one.", "The hull is built from a list of measured and predicted phases of these elements, in the same method. Most of those were relaxed by a learned potential and then loosely by DFT, which in a few left the potential's cell as it was.", "In our tests the cohesive energies of 22 transition metals missed by 0.4 eV per atom on average, and a compound carries its elements' errors in proportion.", "The states at the Fermi level are averaged over about 0.1 eV.", "A label such as Se1 counts that element's sites, in the structure's order.", "The formation energy is relative to ferromagnetic bcc Fe, bcc V and trigonal Se.", "Our list of phases has no other structure of this formula, so none was compared.", "Without a U, r²SCAN+rVV10 can turn an insulating sulfide or selenide with moments into a metal, as r²SCAN did GaV₄S₈ in our tests, though most such metals had no gap in HSE06 either.", "r²SCAN+rVV10 can give a metal moments that are too large, or that the real one lacks, and can choose the wrong order."], "caution": "Some of these results are doubtful; see the notes after them.", "values": {"formation_energy_eV_per_atom": -0.706, "energy_above_hull_meV_per_atom": 59, "cohesive_energy_eV_per_atom": 4.24, "band_gap_eV": 0.0, "states_at_fermi_level_per_eV_per_atom": 0.39, "unenhanced_sommerfeld_coefficient_mJ_per_K2_per_mol_of_atoms": 0.92, "density_g_per_cm3": 5.45, "volume_Å3_per_atom": 21.06, "magnetic_order": "antiferromagnetic", "kind_of_order_is_decided_in_this_method": false, "net_moment_μB_per_formula_unit": 0.0, "dimensions_of_bonding": 2, "is_polar": false, "nearest_neighbours_Å": {"Fe–Se": 2.32, "V–Se": 2.5}, "neighbours": {"Fe": "4 Se (2 at 2.32 and 2 at 2.38 Å) and 4 V at 2.87 Å [FeSe₄ tetrahedron, angles 91 to 115°]", "V": "6 Se at 2.50 to 2.63 Å and 2 Fe at 2.87 Å [VSe₆ octahedron, angles 85 to 101°]", "Se1": "2 Fe at 2.38 Å (91° apart) and 2 V at 2.63 Å", "Se2": "1 Fe at 2.32 Å and 2 V at 2.50 Å", "Se3": "3 V (2 at 2.51 and 1 at 2.53 Å)"}, "shortest_distances_of_other_pairs_Å": {"Fe–Fe": 3.39, "V–V": 3.39}, "lowest_mixture_of_other_formulas": [{"formula": "V5Se8", "space_group": "C2/m", "share_of_atoms": 0.65, "formation_energy_eV_per_atom": -0.987, "structure_is_from": "the Materials Project"}, {"formula": "FeSe2", "space_group": "Pnnm", "share_of_atoms": 0.275, "formation_energy_eV_per_atom": -0.341, "structure_is_from": "the Materials Project"}, {"formula": "Fe4Se5", "space_group": "P4/n", "share_of_atoms": 0.075, "formation_energy_eV_per_atom": -0.396, "structure_is_from": "our own calculations"}], "energy_above_that_mixture_meV_per_atom": 59}, "structure": {"cell": {"a": 3.387, "b": 12.892, "c": 15.434}, "sites": [["Fe", "4c", 0, 0.1903, 0.25], ["V", "8f", 0, 0.2809, 0.6019], ["Se", "4c", 0, 0.8198, 0.25], ["Se", "8f", 0, 0.0808, 0.1306], ["Se", "8f", 0, 0.3499, 0.0517]], "relaxed_in": "r²SCAN+rVV10", "before_relaxation": {"source": "a calculated one, made by putting other elements into a structure from the Materials Project or the Crystallography Open Database and relaxing it with the learned potential PET-OMat", "space_group": "Cmcm", "cell": {"a": 3.234, "b": 13.645, "c": 15.583}, "sites": [["Fe", "4c", 0, 0.1973, 0.25], ["V", "8f", 0, 0.2795, 0.6119], ["Se", "4c", 0, 0.8215, 0.25], ["Se", "8f", 0, 0.088, 0.1343], ["Se", "8f", 0, 0.3417, 0.0457]]}}, "notes_on_the_results": {"notes": ["Through its 4 Se, Fe shares edges with 4 V, and corners with 2 Fe (Fe–Se–Fe 91°). Through its 6 Se, V shares edges with 2 Fe and 4 V, and a corner with 1 V (V–Se–V 121°).", "The strongest bonds, judged by their lengths, form layers, and the shortest contact between those is Se–Se at 3.63 Å.", "The magnetic order is undecided, since the lowest states are too close to rank with confidence."]}, "run_times": {"relaxation_and_ground_state": ["The learned potential PET-OMat, first guess at the structure, which DFT may not use (16 atoms): 9 s on 4 vCPUs (AMD EPYC).", "r²SCAN+rVV10 single point, with its SCF unconverged, 4 runs (16 atoms, spin-polarised): from 3.2 min (40 k-points) to 24 min (225 k-points, light settings) on 4 vCPUs, summing to 61 min.", "r²SCAN+rVV10 single point, with its SCF unconverged, 2 runs (32 atoms, 80 k-points, spin-polarised, light settings): 5.3 to 9.0 min each on 16 vCPUs (AMD EPYC).", "r²SCAN+rVV10 single point, 8 runs (16 atoms, spin-polarised): from 2.7 min (40 k-points) to 22 min (225 k-points, light settings) on 16 vCPUs, summing to 75 min.", "r²SCAN+rVV10 single point (32 atoms, 80 k-points, spin-polarised, light settings): 4.1 min on one H100 GPU.", "r²SCAN+rVV10 single point (32 atoms, 80 k-points, spin-polarised, light settings): 11 min on 32 vCPUs (Intel Xeon).", "r²SCAN+rVV10 relaxation, 6 runs: from 20 s (16 atoms, 160 k-points, spin-polarised, 2 steps) to 6.2 min (32 atoms, 162 k-points, spin-polarised, 14 steps) on 16 vCPUs, summing to 13 min.", "r²SCAN+rVV10 relaxation (16 atoms, 144 k-points, spin-polarised, 6 steps): 7 s on one H100 GPU.", "r²SCAN+rVV10 single point, 11 runs (light settings): from 21 s (16 atoms, 225 k-points) to 3.3 min (16 atoms, 225 k-points, spin-polarised) on 4 vCPUs, summing to 19 min.", "r²SCAN+rVV10 single point (16 atoms, 225 k-points, spin-polarised, light settings): 18 s on 16 vCPUs (AMD EPYC).", "r²SCAN+rVV10 relaxation, with its SCF unconverged (16 atoms, 160 k-points, spin-polarised): 5.5 min on 16 vCPUs (AMD EPYC).", "r²SCAN+rVV10 relaxation, 2 runs (16 atoms, 160 k-points, spin-polarised): 26 min (23 steps) and 98 min (14 steps) on 16 vCPUs (AMD EPYC).", "r²SCAN+rVV10 single point with band energies (32 atoms, 162 k-points, bands at 94 k-points, spin-polarised): 2.3 min on 16 vCPUs (AMD EPYC).", "Together these used 74 vCPU-hours and 4.2 min of an H100."]}}